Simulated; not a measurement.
{"formula": "Sn5Bi", "space_group": "P6/mmm", "property": "plasma frequency and Fermi velocity", "method": {"name": "r²SCAN", "program": "The DFT code and BoltzTraP2 26.3.1", "known_error": "In our tests on 28 metals, its plasma frequencies missed the measured ones by 13% in the median and were mostly too high, most of all in the magnets Fe and FeSn, at 1.7 and 2.6 times the measured."}, "notes": ["BoltzTraP2 interpolated the bands from 4400 irreducible k-points. The sums over the Fermi surface are at 300 K, without spin–orbit coupling. The plasma frequency is Drude's, unscreened. All electrons are taken to have one mean free path λ, which isn't calculated. Correlations that make electrons heavier are left out.", "The remaining notes are on the crystal's structure and ground state.", "r²SCAN puts grey tin, the reference for Sn, about 0.1 eV per atom too far below white tin, the metal (against the real difference in Mehl et al., arXiv:2010.07168). So a metal's formation energy can be about 0.1 eV too high for each Sn atom, as our fit to measured intermetallics also finds, with a wide scatter. That changes its energy above the hull only where elemental Sn is a competing phase."], "structure": {"cell": {"a": 5.679, "c": 6.183}, "sites": [["Sn", "1a", 0, 0, 0], ["Sn", "2c", "1/3", "2/3", 0], ["Sn", "2d", "1/3", "2/3", 0.5], ["Bi", "1b", 0, 0, 0.5]], "relaxed_in": "r²SCAN", "starting_structure": "a calculated one from the Alexandria database"}, "values": {"plasma_frequency_eV": 8.97, "rms_fermi_velocity_1e5_m_per_s": 13.6, "resistivity_times_mean_free_path_1e-16_ohm_m2": 8.54, "lowest_plasma_frequency_eV": 8.43, "highest_plasma_frequency_eV": 9.23, "resistivity_times_mean_free_path_along_best_axis_1e-16_ohm_m2": 8.28, "resistivity_times_mean_free_path_along_worst_axis_1e-16_ohm_m2": 9.13}, "ground_state": {"method": "r²SCAN", "program": "dft", "energy_above_hull_meV_per_atom": 148, "magnetic_order": "none"}, "notes_on_the_results": {"notes": ["The plasma frequency is 9.23 eV in the ab plane and 8.43 along c, with a root mean square of 8.97. On their own k-mesh, these sums have 0.48 states per eV and atom at the Fermi level.", "The resistivity times λ is 8.28 × 10⁻¹⁶ Ω m² in the ab plane and 9.13 along c, with a harmonic mean of 8.54."]}, "run_times": {"this_property": ["r²SCAN single point with band energies, 2 runs (6 atoms, 7×7×7 k-mesh): 10 s (bands at 114 k-points) and 12 s (bands at 50 k-points) on 4 vCPUs.", "r²SCAN single point with band energies, 10 runs (6 atoms, 7×7×7 k-mesh): from 6 s (bands at 616 k-points) to 23 s (bands at 2,200 k-points) on 16 vCPUs (AMD EPYC), summing to 1.7 min.", "BoltzTraP2, band interpolation and Boltzmann transport, 5 runs (6 atoms, 9 bands): from 16 s (50 irreducible k-points) to 30 s (1,632 irreducible k-points) on 4 vCPUs, summing to 1.9 min.", "BoltzTraP2, band interpolation and Boltzmann transport (6 atoms, 9 bands, 4,400 irreducible k-points): 2.0 min on 32 vCPUs (Intel Xeon).", "Together these used 1.7 vCPU-hours."]}}